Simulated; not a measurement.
{"formula": "Nb2Rh2In", "space_group": "P4/mbm", "property": "orbital make-up of the electronic states", "method": {"name": "r²SCAN, with Löwdin's projections of the states", "program": "our DFT code", "known_error": "In our tests on 61 crystals, our DFT code and VASP agreed within 0.05 eV on a centre and 1 point on a share nine times in ten, but another choice of orbitals often changes a share by 10 to 60% of itself, and typically moves a centre by 0.1 eV, or by 0.3 for an early metal's d and 0.7 for a metal's p."}, "notes": ["Our DFT code projects the states on free atoms' orbitals, made orthogonal by Löwdin's method, and our own script averages over energy, so counts and shares are approximate.", "A shell's centre is the mean energy of the middle 80% of its filled states, over all its element's atoms, and its marks are the means around their 10% and 90% points. Its count includes its share of the bonds, so a formally empty shell has one too.", "Energies are from the Fermi level, and states are counted down to −12 eV, or −17 for Nb 4d, In 5s and In 5p. A shell may have gaps between its marks, so its centre is a mean and needn't be a level. Weight in a distant band can pull a mark far out, and the centre too.", "Densities of states are of both spins, and are converged to about 5%, except beside narrow peaks and in dips. Those at the Fermi level are averaged over about 0.1 eV, so beside a steep edge they take in its tail.", "The rest of the states lies in shells that aren't named, such as most elements' outer s, or in no orbital, as between the atoms. Most metals' empty p shells aren't projected on, so their neighbours' counts and shares take in part of that weight.", "These states are calculated without spin–orbit coupling, which would split In 5p."], "structure": {"cell": {"a": 7.603, "c": 2.964}, "sites": [["Nb", "4g", 0.1657, 0.6657, 0], ["Rh", "4h", 0.3719, 0.8719, 0.5], ["In", "2b", 0, 0, 0.5]], "relaxed_in": "r²SCAN", "starting_structure": "a calculated one from the Alexandria database"}, "values": {"filled_shells": {"Nb 4d": {"electrons_per_atom": 4.1, "centre_eV": -2.76, "lower_mark_eV": -5.2, "upper_mark_eV": -0.5}, "Rh 4d": {"electrons_per_atom": 8.2, "centre_eV": -3.34, "lower_mark_eV": -4.9, "upper_mark_eV": -1.6}, "In 5s": {"electrons_per_atom": 1.0, "centre_eV": -6.48, "lower_mark_eV": -8.4, "upper_mark_eV": -2.0}, "In 5p": {"electrons_per_atom": 2.2, "centre_eV": -3.4, "lower_mark_eV": -6.5, "upper_mark_eV": -0.8}}, "states_at_the_fermi_level_per_eV_per_atom": 0.55, "mean_states_per_eV_per_atom_in_ranges_from_the_fermi_level": {"−1.5 to 0 eV": 0.69, "−0.3 to 0 eV": 0.52, "0 to 0.3 eV": 0.63, "0 to 1.5 eV": 0.79}, "shares_at_the_fermi_level_percent": {"Nb 4d": 56, "Rh 4d": 26, "In 5p": 8, "In 5s": 2, "the rest": 8}, "states_at_the_fermi_level_per_eV_per_atom_of_its_element": {"Nb 4d": 0.76, "Rh 4d": 0.36, "In 5s": 0.047, "In 5p": 0.22}}, "ground_state": {"method": "r²SCAN", "program": "our DFT code", "energy_above_hull_meV_per_atom": 46, "magnetic_order": "none"}, "notes_on_the_results": {"notes": ["Within 1.5 eV of the Fermi level the density of states, per eV and atom and averaged over about 0.1 eV, is highest (1.29) at the upper end of that range. Within 1.5 eV of the Fermi level it is lowest (0.45) at +0.55 eV."]}, "run_times": {"this_property": ["Our DFT code, r²SCAN single point with density of states (10 atoms, 300 k-points, 1,782-point k-mesh for the density of states): 20 s on 16 vCPUs (AMD EPYC)."]}}